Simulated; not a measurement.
{"formula": "SmPd2Al3", "space_group": "P6/mmm", "property": "sound speeds, the Debye temperature, and rough estimates of the thermal conductivity", "method": {"name": "Christoffel's equation for sound, starting from the crystal as relaxed in optB88-vdW", "program": "VASP 6.6.1", "run_in": "optB88-vdW", "by_quantity": ["Debye temperature, longitudinal speed of sound, transverse speed of sound: optB88-vdW, from the elastic constants"], "in_general": "The elastic constants, from strained cells in the ground state's own method, give the speeds and the Debye temperature. Cahill's model gives the conductivity of a glass, and Slack's formula a rough one for the crystal, with no scattering calculated and the anharmonicity guessed from Poisson's ratio. In our test on 51 measured crystals, with r²SCAN's elastic constants, Slack's was typically off by a factor of 2.6, either way. The ground state's own program gives the stresses. Our own scripts fit the elastic constants to them, and apply the published formulas.", "caveats": ["Our PAW files hold the 4f electrons of Sm in the core, as those of a trivalent ion, so its 4f moments and levels are left out unless a method treats that shell by name."]}, "values": {"longitudinal_sound_speed_of_a_polycrystal_in_km/s": 5.28, "shear_sound_speed_of_a_polycrystal_in_km/s": 2.91, "Debye_mean_of_the_sound_speeds_in_km/s": 3.24, "highest_sound_speed_in_any_direction_in_km/s": 5.74, "lowest_sound_speed_in_any_direction_in_km/s": 2.8, "acoustic_impedance_of_a_polycrystal_in_MRayl": 36.0, "Debye_temperature_from_the_elastic_constants_in_K": 368, "least_lattice_thermal_conductivity_at_300_K_by_Cahill's_model_in_W/(m_K)": 0.81, "lattice_thermal_conductivity_at_300_K_by_Slack's_formula_in_W/(m_K)": null}, "structure": {"cell": {"a": 5.433, "c": 4.229}, "sites": [["Sm", "1a", 0, 0, 0], ["Pd", "2c", "1/3", "2/3", 0], ["Al", "3g", 0.5, 0, 0.5]], "relaxed_in": "optB88-vdW", "starting_structure": "a measured one from the Crystallography Open Database"}, "notes_on_the_results": {"notes": ["Sound, from the elastic constants by VASP's optB88-vdW: in a polycrystal 5.28 km/s lengthwise and 2.91 in shear, from a bulk modulus of 113 GPa, a shear modulus of 57.8 GPa and a density of 6.82 g/cm³. Its acoustic impedance is 36.0 MRayl.", "The three waves' speeds in km/s are 5.11, 2.93 and 2.80 along a; 5.74, 2.93 and 2.93 along c. Over all directions they range from 2.80 to 5.74.", "Debye temperature: 368 K, from a mean speed of 3.24 km/s, which is over the single crystal's directions and weights the slowest waves most.", "Cahill's model gives 0.81 W/(m K) at 300 K for the conductivity that its lattice would have as a glass, which is roughly the least that it could have.", "In optB88-vdW it is a metal, whose electrons carry and scatter heat, so Slack's estimate is left out."]}, "run_times": {"this_calculation": ["The learned potential PET-OMat, finite-difference Hessian to precondition DFT's relaxation, 4 runs (6 atoms): 1 to 9 s each on 4 vCPUs (AMD EPYC), summing to 20 s.", "VASP, optB88-vdW relaxation in a fixed cell for the elastic constants, 4 runs (6 atoms, 2,704 k-points): from 1.9 min (1 step) to 10 min (3 steps) on 16 vCPUs, summing to 22 min.", "Together these used 5.9 vCPU-hours."]}}